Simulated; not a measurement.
{"formula": "NdCo2P2", "space_group": "I4/mmm", "property": "magnetic ground state among collinear orders", "method": {"name": "r²SCAN", "program": "our DFT code", "known_error": "On metals of V to Ni other than oxides and halides in our tests, it told rightly whether a magnet has a net moment or is an antiferromagnet in 82 of 96, made strong magnets' net moments 14% too large on average, and gave moments to 13 of 22 that have no magnetic order. Its competing phases and elements may have used one too. Put on one zero, their energies agreed within 0.13 meV per atom in nine of ten, but about one magnetic run in fifty ended in another state."}, "notes": ["The moments are spins alone, and a site's is that within a sphere whose radius is about 0.4 of its atom's shortest bond.", "The polarisation is averaged over about 0.1 eV.", "Moments that are too large can reverse the polarisation's sign, as they do in iron.", "Nd is calculated as trivalent, with its 4f electrons held in the core, so their moment and levels are left out. Its PAW file is pslibrary's, regenerated with an added f projector that was set by agreement with VASP.", "In our tests r²SCAN made most magnetic metals' net moments too large, a few by over half. A weak moment can be several times too large, and even a large one may not be real."], "caution": "Some of these results are doubtful; see the notes after them.", "structure": {"cell": {"a": 3.88, "c": 9.846}, "sites": [["Nd", "2a", 0, 0, 0], ["Co", "4d", 0, 0.5, 0.25], ["P", "4e", 0, 0, 0.361]], "relaxed_in": "r²SCAN", "starting_structure": "a calculated one from the Materials Project"}, "values": {"magnetic_order_without_4f_moments": "ferromagnetic", "kind_of_order_is_decided_in_this_method": false, "net_moment_without_4f_moments_μB_per_formula_unit": 1.74, "magnetisation_without_4f_moments_T": 0.27, "site_moments_without_4f_moments_μB": {"Co": 0.88}, "spin_polarisation_at_fermi_level_percent_without_4f_moments": 15, "list_of_orders": [{"order": "parallel spins", "energy_meV_per_magnetic_atom": 0}, {"order": "spins opposed in none of the Co–Co pairs at 2.73 Å and all at 4.99 Å", "energy_meV_per_magnetic_atom": 8.3}, {"order": "spins opposed in 1/4 of the Co–Co pairs at 2.73 Å and none at 4.99 Å", "energy_meV_per_magnetic_atom": 46}, {"order": "spins opposed in half of the Co–Co pairs at 2.73 Å and none at 4.99 Å (0.4 to 1.0 μB on Co)", "energy_meV_per_magnetic_atom": 79}, {"order": "spins opposed in all of the Co–Co pairs at 2.73 Å and none at 4.99 Å (0.3 μB on Co)", "energy_meV_per_magnetic_atom": 181}]}, "measured": ["The measured magnetic order of its Co atoms is antiferromagnetic (quoted by Bekenov et al., arXiv:1510.06542, 2015).", "A real order can be non-collinear, or repeat over a longer distance than any of the few arrangements that are calculated."], "ground_state": {"method": "r²SCAN", "program": "our DFT code", "energy_above_hull_meV_per_atom": 0}, "notes_on_the_results": {"notes": ["By their coarse meshes of k-points, the list's energies can be several meV off.", "Learned potentials relaxed some other structures of this formula and put them higher, and DFT didn't calculate them, so one may still be lower.", "The magnetic order is undecided, since the lowest states are too close to rank with confidence. One of them has opposed spins and no net moment, and the values are for another.", "No state is clearly lower than this one, of those found from ten collinear starts. The list's distances and energies, per Co, are from rougher runs with fewer k-points, on the structure relaxed from parallel spins. With the two compared states relaxed and with the full k-points, the best other state lies 0.6 meV per Co higher. The list leaves out further states, from +81 up."]}}